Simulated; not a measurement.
{"formula": "Y3InO6", "space_group": "R-3", "property": "Bader charges", "method": {"name": "r²SCAN, with Bader's analysis of the density", "program": "our DFT code", "known_error": "In our tests on over 100 crystals, our DFT code's and VASP's mean charges of an element differed by 0.01 e in the median, and by about 0.3 e at most, in perchlorates, where our DFT code's match a calculation with all the electrons."}, "notes": ["A Bader charge is not an oxidation state: in a salt it's usually smaller, and in an alloy it also counts how the atoms share the space.", "Our own script averages the atoms' charges, and gives any maximum of the density on a bond between two like atoms of a non-metal or metalloid to those atoms.", "The remaining notes are on the crystal's structure and ground state.", "The gap in r²SCAN is typically 20 to 30% too narrow, by our tests."], "caution": "The crystal's structure or ground state is in some doubt; see the notes after the results.", "structure": {"cell": {"a": 9.521, "c": 11.064}, "sites": [["Y", "18f", 0.0407, 0.2664, 0.2065], ["In", "3a", 0, 0, 0], ["In", "3b", 0, 0, 0.5], ["O", "18f", 0.0268, 0.2136, 0.4028], ["O", "18f", 0.0281, 0.1873, 0.8752]], "relaxed_in": "r²SCAN", "starting_structure": "a calculated one from the Alexandria database"}, "values": {"mean_charges_e": {"Y": 2.22, "In": 1.94, "O": -1.43}, "mean_basin_volumes_Å3": {"Y": 13.0, "In": 11.8, "O": 15.7}}, "ground_state": {"method": "r²SCAN", "program": "our DFT code", "energy_above_hull_meV_per_atom": 9, "magnetic_order": "none"}, "notes_on_the_results": {"notes": ["The remaining notes are on the crystal's structure and ground state.", "Learned potentials relaxed some other structures of this formula and put them higher, and DFT didn't calculate them, so one may still be lower."]}, "run_times": {"this_property": ["Our DFT code, r²SCAN single point with Bader charges (20 atoms, 128 k-points): 22 s on 4 vCPUs (AMD EPYC)."]}}